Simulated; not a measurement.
{"formula": "YMg2Au4Ga", "space_group": "R-3m", "property": "orbital make-up of the electronic states", "method": {"name": "r²SCAN, with Löwdin's projections of the states", "program": "our DFT code", "known_error": "In our tests on 61 crystals, our DFT code and VASP agreed within 0.05 eV on a centre and 1 point on a share nine times in ten, but another choice of orbitals often changes a share by 10 to 60% of itself, and typically moves a centre by 0.1 eV, or by 0.3 for an early metal's d and 0.7 for a metal's p."}, "notes": ["Our DFT code projects the states on free atoms' orbitals, made orthogonal by Löwdin's method, and our own script averages over energy, so counts and shares are approximate.", "A shell's centre is the mean energy of the middle 80% of its filled states, over all its element's atoms, and its marks are the means around their 10% and 90% points. Its count includes its share of the bonds, so a formally empty shell has one too.", "Energies are from the Fermi level, and states are counted down to −12 eV, or −17 for Y 4d, Ga 4s and Ga 4p. A shell may have gaps between its marks, so its centre is a mean and needn't be a level. Weight in a distant band can pull a mark far out, and the centre too.", "Densities of states are of both spins, and are converged to about 5%, except beside narrow peaks and in dips. Those at the Fermi level are averaged over about 0.1 eV, so beside a steep edge they take in its tail.", "The rest of the states lies in shells that aren't named, such as most elements' outer s, or in no orbital, as between the atoms. Most metals' empty p shells aren't projected on, so their neighbours' counts and shares take in part of that weight.", "The d shell of Y is wide enough to take in part of the neighbours' states, so its weight in the filled states and at the Fermi level can be too high.", "These states are calculated without spin–orbit coupling, which would split Au 5d."], "values": {"filled_shells": {"Y 4d": {"electrons_per_atom": 2.2, "centre_eV": -2.52, "lower_mark_eV": -5.9, "upper_mark_eV": -0.3}, "Au 5d": {"electrons_per_atom": 9.7, "centre_eV": -5.09, "lower_mark_eV": -6.1, "upper_mark_eV": -3.9}, "Ga 4s": {"electrons_per_atom": 1.5, "centre_eV": -6.42, "lower_mark_eV": -9.6, "upper_mark_eV": -1.3}, "Ga 4p": {"electrons_per_atom": 2.8, "centre_eV": -3.95, "lower_mark_eV": -7.2, "upper_mark_eV": -0.5}}, "states_at_the_fermi_level_per_eV_per_atom": 0.34, "mean_states_per_eV_per_atom_in_ranges_from_the_fermi_level": {"−1.5 to 0 eV": 0.33, "−0.3 to 0 eV": 0.36, "0 to 0.3 eV": 0.35, "0 to 1.5 eV": 0.36}, "shares_at_the_fermi_level_percent": {"Y 4d": 33, "Ga 4p": 15, "Au 5d": 10, "Ga 4s": 4, "the rest": 38}, "states_at_the_fermi_level_per_eV_per_atom_of_its_element": {"Y 4d": 0.88, "Au 5d": 0.067, "Ga 4s": 0.096, "Ga 4p": 0.41}}, "structure": {"cell": {"a": 4.553, "c": 25.538}, "sites": [["Y", "3a", 0, 0, 0], ["Mg", "6c", 0, 0, 0.2413], ["Au", "6c", 0, 0, 0.1263], ["Au", "6c", 0, 0, 0.393], ["Ga", "3b", 0, 0, 0.5]], "relaxed_in": "r²SCAN", "starting_structure": "a calculated one from the Alexandria database"}, "ground_state": {"method": "r²SCAN", "program": "our DFT code", "energy_above_hull_meV_per_atom": 99, "magnetic_order": "none"}, "notes_on_the_results": {"notes": ["Within 1.5 eV of the Fermi level the density of states, per eV and atom and averaged over about 0.1 eV, is highest (0.41) at +0.85 eV. Within 1.5 eV of the Fermi level it is lowest (0.26) at −1.10 eV."]}, "run_times": {"this_property": ["Our DFT code, r²SCAN single point with density of states (8 atoms, 9×9×9 k-mesh, 17×17×17 k-mesh for the density of states): 23 s on 16 vCPUs (AMD EPYC)."]}}